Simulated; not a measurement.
{"formula": "BaMnNpO5", "space_group": "C2/c", "property": "magnetic ground state among collinear orders", "method": {"name": "r²SCAN+U (U = 1.7 eV on Mn)", "program": "dft", "known_error": "On oxides and halides with a U in our tests, it told rightly whether a magnet has a net moment or is an antiferromagnet in 158 of 184, missed measured ordered moments by 0.3 μB on average, and gave an order to 10 of 11 that really have none."}, "notes": ["The moments are spins alone, and a site's is that within a sphere whose radius is about 0.4 of its atom's shortest bond.", "A label such as O1 counts that element's sites, in the structure's order.", "The values with spin–orbit coupling rest on a further run, with no atom moved and the spins started along c. All the others leave it out. A small change in an actinide's spin doesn't show that the coupling matters little.", "A partly filled 5f shell has several states in r²SCAN, and a calculation can end in one that is up to 0.1 eV per atom above the lowest, with another gap and another ranking of the magnetic orders.", "The moments on neptunium are the spins alone, without the orbital moment, which opposes the spin and is usually as large or larger. The real moments on neptunium, and their order, may be quite different, or they may vanish.", "r²SCAN puts the filled 5f levels of neptunium too high and the empty ones too low, so the real gap may be much wider than r²SCAN's, as it was by 1.5 to 2 eV in our tests of three dioxides.", "With spin–orbit coupling a gap in r²SCAN+U is usually too narrow, so it needn't be nearer the real one than the gap without."], "caution": "Some of these results are doubtful; see the notes after them.", "structure": {"cell": {"a": 7.332, "b": 9.915, "c": 8.071, "beta": 114.5}, "sites": [["Ba", "4e", 0, 0.3291, 0.25], ["Mn", "4e", 0, 0.6908, 0.25], ["Np", "4a", 0, 0, 0], ["O", "4e", 0, 0.0629, 0.25], ["O", "8f", 0.09, 0.1947, 0.5902], ["O", "8f", 0.2084, 0.4441, 0.9068]], "relaxed_in": "r²SCAN+U (U = 1.7 eV on Mn)", "starting_structure": "a calculated one from the Alexandria database"}, "values": {"magnetic_order": "ferromagnetic", "kind_of_order_is_decided_in_this_method": true, "net_moment_μB_per_formula_unit": 6.0, "magnetisation_T": 0.52, "site_moments_μB": {"Mn": 3.96, "Np": 1.18, "O1": -0.05, "O2": -0.03, "O3": -0.04}, "with_spin_orbit": {"sizes_of_spin_moments_μB": {"Mn": 3.96, "Np": 1.09}, "net_spin_moment_μB_per_formula_unit": 5.94}, "without_it_on_the_same_k_points": {"sizes_of_spin_moments_μB": {"Mn": 3.96, "Np": 1.18}, "net_spin_moment_μB_per_formula_unit": 6.0}, "list_of_orders": [{"order": "parallel spins", "energy_meV_per_magnetic_atom": 0}, {"order": "spins opposed in half of the Mn–Np pairs at 3.67 Å, none at 3.87 Å, all of the Np–Np pairs at 4.04 Å and half of the Mn–Mn pairs at 4.34 Å", "energy_meV_per_magnetic_atom": 8.6}, {"order": "spins opposed in 1/4 of the Mn–Np pairs at 3.67 Å, 1/4 at 3.87 Å, half of the Np–Np pairs at 4.04 Å and half of the Mn–Mn pairs at 4.34 Å", "energy_meV_per_magnetic_atom": 13.1}, {"order": "Mn opposed to Np (spins opposed in all of the Mn–Np pairs at 3.67 Å, all at 3.87 Å, none of the Np–Np pairs at 4.04 Å and none of the Mn–Mn pairs at 4.34 Å) (0.8 μB on Np)", "energy_meV_per_magnetic_atom": 52}]}, "ground_state": {"method": "r²SCAN+U", "program": "dft", "energy_above_hull_meV_per_atom": 61}, "notes_on_the_results": {"notes": ["By their coarse meshes of k-points, the list's energies can be several meV off.", "The pairs that O bridges at over 140° are Mn–O–Np at 3.87 Å (145°); and Np–O–Np at 4.04 Å (146°).", "This is the lowest state found from 19 collinear starts. The list's distances and energies, per Mn or Np atom, are from rougher runs with fewer k-points, on the structure relaxed from parallel spins. With the two compared states relaxed and with the full k-points, the best other state lies 4.4 meV per Mn or Np atom higher. The gap depends on the magnetic order: on the k-points of the final runs in r²SCAN+U, an order with opposed spins at +4.4 meV per Mn or Np atom has a gap about 0.3 eV wider than the given order's. The list leaves out further states, from +13.2 up."]}}